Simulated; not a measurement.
{"formula": "Yb4As3", "space_group": "I-43d", "property": "orbital make-up of the electronic states", "method": {"name": "r²SCAN, with Löwdin's projections of the states", "program": "our DFT code", "known_error": "In our tests on 61 crystals, our DFT code and VASP agreed within 0.05 eV on a centre and 1 point on a share nine times in ten, but another choice of orbitals often changes a share by 10 to 60% of itself, and typically moves a centre by 0.1 eV, or by 0.3 for an early metal's d and 0.7 for a metal's p."}, "notes": ["Our DFT code projects the states on free atoms' orbitals, made orthogonal by Löwdin's method, and our own script averages over energy, so counts and shares are approximate.", "A shell's centre is the mean energy of the middle 80% of its filled states, over all its element's atoms, and its marks are the means around their 10% and 90% points. Its count includes its share of the bonds, so a formally empty shell has one too.", "Energies are from the Fermi level, and states are counted down to −12 eV, or −17 for Yb 5d, As 4s and As 4p. A shell may have gaps between its marks, so its centre is a mean and needn't be a level. Weight in a distant band can pull a mark far out, and the centre too.", "Densities of states are of both spins, and are converged to about 5%, except beside narrow peaks and in dips. Those at the Fermi level are averaged over about 0.1 eV, so beside a steep edge they take in its tail.", "Most metals' empty p shells aren't projected on, so their neighbours' counts and shares take in part of that weight.", "The d shell of Yb is wide enough to take in part of the neighbours' states, so its weight in the filled states and at the Fermi level can be too high.", "These states are calculated without spin–orbit coupling, which would split Yb 4f.", "The remaining notes are on the crystal's structure and ground state.", "r²SCAN binds trivalent Yb too weakly, by about 0.6 eV for each Yb atom beyond its usual error, and divalent YbCl₂ by 0.4, in our tests against measurement."], "caution": "The crystal's structure or ground state is in some doubt; see the notes after the results.", "values": {"filled_shells": {"Yb 5d": {"electrons_per_atom": 1.7, "centre_eV": null, "lower_mark_eV": null, "upper_mark_eV": -1.2}, "Yb 4f": {"electrons_per_atom": 13.7, "centre_eV": -0.48, "lower_mark_eV": -0.7, "upper_mark_eV": -0.2}, "As 4s": {"electrons_per_atom": 1.3, "centre_eV": -10.69, "lower_mark_eV": -11.2, "upper_mark_eV": -9.7}, "As 4p": {"electrons_per_atom": 3.8, "centre_eV": -2.62, "lower_mark_eV": -4.1, "upper_mark_eV": -1.5}}, "states_at_the_fermi_level_per_eV_per_atom": 2.1, "mean_states_per_eV_per_atom_in_ranges_from_the_fermi_level": {"−1.5 to 0 eV": 5.27, "−0.3 to 0 eV": 4.95, "0 to 0.3 eV": 0.49, "0 to 1.5 eV": 0.45}, "shares_at_the_fermi_level_percent": {"Yb 4f": 95, "Yb 5d": 2, "As 4p": 2}, "states_at_the_fermi_level_per_eV_per_atom_of_its_element": {"Yb 5d": 0.088, "Yb 4f": 3.51, "As 4s": 0.004, "As 4p": 0.093}}, "structure": {"cell": {"a": 8.755}, "sites": [["Yb", "16c", 0.0676, 0.0676, 0.0676], ["As", "12a", 0.375, 0, 0.25]], "relaxed_in": "r²SCAN", "starting_structure": "a measured one from the Crystallography Open Database"}, "ground_state": {"method": "r²SCAN", "program": "our DFT code", "energy_above_hull_meV_per_atom": 0, "magnetic_order": "ferromagnetic", "kind_of_order_is_decided_in_this_method": false}, "notes_on_the_results": {"notes": ["Part of Yb 5d lies far down, among the s bands, which pull its lower mark down to −10.7 eV, and can pull its centre too, which comes out at −4.02 eV, so neither is given as a value.", "Within 1.5 eV of the Fermi level the density of states, per eV and atom and averaged over about 0.1 eV, is highest (18.38) at −0.55 eV. It stays above half of that from −0.68 to −0.28 eV. Unaveraged, it is under 0.002, as in a gap or a very light band, from about +0.35 to +0.85 eV.", "The remaining notes are on the crystal's structure and ground state.", "The crystal's relaxation began in space group R3c with 14 atoms in the primitive cell, and ended within 0.03 Å of the higher symmetry of space group I-43d.", "The magnetic order is undecided, since the lowest states are too close to rank with confidence. DFT often gives a metal weak moments that the real one lacks, so this one's may not be real.", "r²SCAN puts ytterbium's filled 4f states too high, which often closes a gap, and then makes its magnetic order unreliable. In that functional the crystal's electrons nearly fill whole bands, so the real one may well be a semiconductor.", "Spin–orbit coupling takes the ground state's density of states at the Fermi level from 2.10 to 5.51 per eV per atom. So large a change may come from a sharp peak, and is then unreliable.", "Spin–orbit coupling takes the ground state's largest spin moment from 0.24 to 0.13 μB.", "Its moment on Yb probably comes from its 4f states lying too high, since divalent Yb has none."]}, "run_times": {"this_property": ["Our DFT code, r²SCAN single point with density of states (14 atoms, 6×6×6 k-mesh, 11×11×11 k-mesh for the density of states, spin-polarised): 13 min on 16 vCPUs (Intel Xeon)."]}}